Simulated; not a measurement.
{"formula": "CoAuF5", "space_group": "C2/c", "property": "Bader charges", "method": {"name": "r²SCAN+U (U = 2.3 eV on Co), with Bader's analysis of the density", "program": "our DFT code", "known_error": "In our tests on over 100 crystals, our DFT code's and VASP's mean charges of an element differed by 0.01 e in the median, and by about 0.3 e at most, in perchlorates, where our DFT code's match a calculation with all the electrons."}, "notes": ["Sites are numbered by element in the order of the structure's list, and are given only where an element's atoms differ by 0.05 e or more.", "A Bader charge is not an oxidation state: in a salt it's usually smaller, and in an alloy it also counts how the atoms share the space.", "Our own script averages the atoms' charges, and gives any maximum of the density on a bond between two like atoms of a non-metal or metalloid to those atoms.", "The values leave out spin–orbit coupling.", "The remaining notes are on the crystal's structure and ground state.", "In our tests on five chlorides and bromides, the gap in r²SCAN with a U was up to 1.5 eV too narrow. We have tested no fluoride, whose gap may be several eV too narrow.", "r²SCAN+U can choose the wrong magnetic order, or give one to a crystal that really has none."], "values": {"mean_charges_e": {"Co": 1.62, "Au": 1.55, "F": -0.64}, "charges_of_unlike_sites_e": {"F1": -0.76, "F2": -0.6, "F3": -0.61}, "mean_basin_volumes_Å3": {"Co": 9.0, "Au": 18.1, "F": 14.2}}, "structure": {"cell": {"a": 7.234, "b": 7.586, "c": 7.631, "beta": 109.59}, "sites": [["Co", "4a", 0, 0, 0], ["Au", "4b", 0, 0.5, 0], ["F", "4e", 0, 0.0536, 0.25], ["F", "8f", 0.0487, 0.2568, 0.9499], ["F", "8f", 0.2034, 0.4355, 0.3969]], "relaxed_in": "r²SCAN+U (U = 2.3 eV on Co)", "starting_structure": "a guess, made by putting other elements into another crystal's structure, and relaxing or resizing it with learned potentials"}, "ground_state": {"method": "r²SCAN+U", "program": "our DFT code", "energy_above_hull_meV_per_atom": 17, "magnetic_order": "antiferromagnetic"}, "run_times": {"this_property": ["Our DFT code, r²SCAN+U single point with Bader charges (14 atoms, 192 k-points, spin-polarised): 43 s on 16 vCPUs (AMD EPYC)."]}}